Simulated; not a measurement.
{"formula": "TlVO2(SO4)·3H2O", "space_group": "P2_1", "property": "band gap under pressure", "method": {"name": "r²SCAN, from cells of slightly less and more volume with the shape and atoms relaxed, at 0 K", "program": "dft", "known_error": "In our tests of r²SCAN on nine mostly stiff crystals without moments, the gap's dE/d ln V was on average 1.0 eV from the measured one and its dE/dP 7 meV per GPa, though a soft crystal's error per GPa can be many times that."}, "notes": ["The slopes leave out spin–orbit coupling, which can change them.", "The remaining notes are on the crystal's structure and ground state.", "In our tests on thirteen oxides of pentavalent V, the gap in r²SCAN was from 13% narrower than the measured one to 30% wider, and more often wider."], "structure": {"cell": {"a": 6.212, "b": 9.797, "c": 6.703, "beta": 107.99}, "sites": [["Tl", "2a", 0.1794, -0.0034, 0.1784], ["V", "2a", 0.123, 0.3418, 0.3765], ["H", "2a", 0.0266, 0.1083, 0.6489], ["H", "2a", 0.1906, 0.613, 0.2675], ["H", "2a", 0.2794, 0.5499, 0.6921], ["H", "2a", 0.3252, 0.4161, 0.8177], ["H", "2a", 0.3897, 0.6881, 0.076], ["H", "2a", 0.4694, 0.1968, 0.6903], ["S", "2a", 0.4141, 0.847, 0.7346], ["O", "2a", 0.0449, 0.2895, 0.137], ["O", "2a", 0.0681, 0.5538, 0.2881], ["O", "2a", 0.1821, 0.2006, 0.5164], ["O", "2a", 0.1787, 0.8725, 0.5882], ["O", "2a", 0.2258, 0.4559, 0.6887], ["O", "2a", 0.3777, 0.7097, 0.2134], ["O", "2a", 0.4402, 0.3886, 0.3977], ["O", "2a", 0.4419, 0.7019, 0.7885], ["O", "2a", 0.4609, 0.9341, 0.9186]], "relaxed_in": "r²SCAN", "starting_structure": "a calculated one from the Materials Project"}, "values": {"gap_slope_with_pressure_meV_per_GPa": -114, "gap_slope_with_log_volume_eV": 3.72, "least_direct_gap_slope_with_log_volume_eV": 3.89, "hydrostatic_bulk_modulus_GPa": 32.7}, "ground_state": {"method": "r²SCAN", "program": "dft", "energy_above_hull_meV_per_atom": 1, "band_gap_eV": 2.97, "band_gap_with_spin_orbit_eV": 2.97, "magnetic_order": "none"}, "notes_on_the_results": {"notes": ["With 2% less and more volume (steps of 0.02 in ln V), and the shape and atoms relaxed, the pressure changes by +0.69 and −0.62 GPa, which is a bulk modulus of 32.7 GPa. Each 1% of volume changes a by 0.10%, b by 0.52% and c by 0.33%, and the angles too.", "The r²SCAN gap changes by −80 meV when squeezed and by +69 meV when stretched, so dE/d ln V is 3.72 eV and dE/dP is −113.9 meV per GPa.", "The least direct gap changes by −84 meV when squeezed and by +72 meV when stretched, so its dE/d ln V is 3.89 eV and its dE/dP is −118.9 meV per GPa."]}, "run_times": {"this_property": ["r²SCAN relaxation in a fixed cell, 7 runs (36 atoms, 100 k-points): from 22 s (1 step) to 84 s (8 steps) on 16 vCPUs (AMD EPYC), summing to 7.3 min.", "r²SCAN single point with band energies, 3 runs (36 atoms, 24 k-points, bands at 36 k-points): 12 to 16 s each on 16 vCPUs (AMD EPYC), summing to 43 s.", "Together these used 2.1 vCPU-hours."]}}